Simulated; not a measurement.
{"formula": "SrY2S4", "space_group": "Cmcm", "property": "point defect", "of": {"defect": "F on S's site", "site": ["S", "4c", 0, 0.4491, 0.25]}, "method": {"name": "HSE06 supercell at one k-point, with the atoms held where r²SCAN+rVV10 left them after a search in PBEsol, and corrected for its size", "program": "VASP 6.6.1, with our DFT code for the band gap and the permittivities, and pydefect 0.10.1 for the correction"}, "notes": ["Charges from +1 to −1 were calculated, in a supercell of 70 atoms whose images lie 11.8 Å apart. There, at one mean-value k-point, away from Γ, VASP relaxed 13 defect structures with PBEsol, and then, with r²SCAN+rVV10, the best at each charge that the defect held. A relaxation stops, often at its first step in the second functional, once it is predicted to gain under 4 meV more in the first or 8 meV in the second, and that gain is counted. One that runs out of steps may have up to 50 meV left. The size correction (after Kumagai and Oba) uses a static permittivity of 14 to 34 by axis. Of three sites it is on the one that is lowest at a charge of +1, by 0.33 and 1.09 eV in PBEsol. Its other charges were started only there, and on another site its levels may differ.", "Only the nearest neighbours are listed, so longer bonds may be left out.", "A shallow level's depth isn't the hybrid's own, since the model takes its mass and permittivity from the study in r²SCAN.", "The remaining notes are on the crystal's structure and ground state.", "The gap in r²SCAN+rVV10 is typically 20 to 30% too narrow, by our tests."], "caution": "Some of these results are doubtful; see the notes after them.", "values": {"host_band_gap_eV": 2.24, "stable_charges": [1, 0], "transition_levels": [{"charges": "+1/0", "above_valence_band_eV": 2.22, "below_conduction_band_eV": 0.02, "kind": "shallow donor"}]}, "structure": {"cell": {"a": 3.956, "b": 12.995, "c": 13.351}, "sites": [["Sr", "4c", 0, 0.1124, 0.25], ["Y", "8f", 0, 0.3657, 0.0692], ["S", "4a", 0, 0, 0], ["S", "4c", 0, 0.4491, 0.25], ["S", "8f", 0, 0.2701, 0.615]], "relaxed_in": "r²SCAN+rVV10", "starting_structure": "a calculated one from the Alexandria database"}, "ground_state": {"method": "r²SCAN+rVV10", "program": "our DFT code", "energy_above_hull_meV_per_atom": 15, "magnetic_order": "none"}, "notes_on_the_results": {"notes": ["VASP then ran HSE06 on two of the defect's structures and on the perfect cell, with the atoms held. Those are the states that were stable in r²SCAN or might become so, and the hybrid hasn't tested any other charge. The valence-band top is the perfect cell's highest level, moved by r²SCAN's step from its k-point to the true top, and the gap of 2.2 eV is HSE06's by our DFT code.", "As the Fermi level rises through the gap, the defect's charge goes from +1 to 0. (+1/0) is shallow: no deeper state of its electron was found, and a hydrogen-like model with a calculated band mass of 0.55 free-electron masses binds it by roughly 0.02 eV. No negative state was found to be stable in the gap.", "Counting from the valence-band top, the study from r²SCAN+rVV10's energies, in the same gap, has (+1/0) shallow, about 0.02 eV from the conduction-band bottom by a hydrogen-like model.", "At a charge of +1, it has 1 Y at 2.29 Å and 2 Sr at 2.59 Å, where S had 2 Y at 2.65 Å and 2 Sr at 2.90 Å (of which 1 Y is now 3.44 Å away), and lies 0.6 Å off the site.", "In HSE06 some of the charge is in a band at a charge of 0, so that state is left out.", "At a charge of −1 the extra electrons spread widely from each of the search's usual starting structures that settled in PBEsol, whose conduction band lies too low. So four distorted starting structures were relaxed again at a k-point where that band lies 0.47 eV higher. None gave a settled structure with those electrons localised in the gap. A DX centre isn't ruled out.", "These further numbers aren't settled. A state at a charge of 0 isn't counted, since some of the charge is in a band. If it is counted, then by HSE06's own states, at +1 and 0, (+1/0) lies 0.21 eV inside the conduction band. The energy of so spread an electron depends on the cell. At its one k-point, the perfect crystal's lowest empty level lies 0.37 eV above the conduction-band bottom, and the electron gains up to 0.08 eV by exchange with itself.", "The remaining notes are on the crystal's structure and ground state.", "The crystal lies 15 meV per atom above another structure of this formula, one from the Materials Project in space group Pnma."], "on_the_method": {"known_error": "Twenty donors' levels were 0.13 eV from measured ones on average, but the eight deeper than 0.1 eV were 0.3 off and the worst 1.2."}}, "run_times": {"this_property": ["Our DFT code, r²SCAN single point, 2 runs (14 atoms): 8 s (24 k-points) and 19 s (180 k-points) on 4 vCPUs (AMD EPYC).", "Our DFT code, r²SCAN single point with band energies (14 atoms, 24 k-points, bands at 82 k-points): 12 s on 16 vCPUs (AMD EPYC).", "Our DFT code, r²SCAN single point with band energies, 3 runs (14 atoms): from 11 s (24 k-points, bands at 10 k-points) to 17 s (96 k-points, bands at 4 k-points) on 4 vCPUs (AMD EPYC), summing to 42 s.", "Our DFT code, HSE06 single point with band energies (14 atoms, 24 k-points, bands at 1 k-point): 65 s on 16 vCPUs (AMD EPYC).", "Our DFT code, r²SCAN DFPT Γ-point phonons, permittivity and Born charges with their ground state (14 atoms, 48 k-points, further k-points of its own for the field's response): 69 s on 16 vCPUs (AMD EPYC).", "Our DFT code, r²SCAN DFPT Γ-point phonons with their ground state (14 atoms, 192 k-points): 68 s on 16 vCPUs (AMD EPYC).", "pydefect, finite-size charge corrections, 12 runs: 2 to 4 s each on 4 vCPUs (Intel Xeon), summing to 29 s.", "Its runs, timed or not, include those on the perfect crystal, and the semilocal search for the defect's structures."]}}